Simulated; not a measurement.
{"formula": "Gd6PuO12", "space_group": "R-3", "property": "effective masses", "method": {"name": "r²SCAN without spin–orbit coupling or phonons, as the bare bands' conductivity masses, averaged over each edge's carriers at 300 K", "program": "The DFT code and BoltzTraP2 26.3.1"}, "notes": ["A carrier's mass is the harmonic mean over directions.", "The distance to the next band is the least at one k-point, among the states within 0.1 eV of the edge.", "The masses are averaged over magnetic domains.", "The moments are held in their order, which a real crystal may have lost at 300 K. Another order, even of nearly the same energy, can halve or double a heavy mass.", "Values are capped at 50 mₑ. A heavier mass is only rough, and the interpolation's noise can make it far too light.", "In reality an actinide's 5f bands are much changed by spin–orbit coupling and by correlation, which are left out, so the figures for any edge that is made of them are only a rough guide.", "The remaining notes are on the crystal's structure and ground state.", "A partly filled 5f shell has several states in r²SCAN, and a calculation can end in one that is up to 0.1 eV per atom above the lowest, with another gap and another ranking of the magnetic orders.", "r²SCAN puts the filled 5f levels of plutonium too high and the empty ones too low, so the real gap may be much wider than r²SCAN's, as it was by 1.5 to 2 eV in our tests of three dioxides.", "r²SCAN can choose the wrong magnetic order, or give one to a crystal that really has none."], "caution": "Some of these results are doubtful; see the notes after them.", "structure": {"cell": {"a": 10.035, "c": 9.528}, "sites": [["Gd", "18f", 0.041, 0.2533, 0.6429], ["Pu", "3a", 0, 0, 0], ["O", "18f", 0.0327, 0.2227, 0.4], ["O", "18f", 0.04, 0.1945, 0.8891]], "relaxed_in": "r²SCAN", "starting_structure": "a guess, made by putting other elements into another crystal's structure, and relaxing or resizing it with learned potentials"}, "values": {"electron_mass_mₑ": "over 50", "electron_masses_by_direction_mₑ": {"in the ab plane": "over 50", "along c": "over 50"}, "electron_density_of_states_mass_mₑ": 24, "effective_density_of_conduction_states_at_300_K_per_cm3": 2.9e+21, "distance_to_the_next_conduction_band_of_its_spin_eV": 0.01, "hole_mass_mₑ": "over 50", "hole_masses_by_direction_mₑ": {"in the ab plane": "over 50", "along c": "over 50"}, "hole_density_of_states_mass_mₑ": 20, "effective_density_of_valence_states_at_300_K_per_cm3": 2.2e+21, "distance_to_the_next_valence_band_of_its_spin_eV": 0.45}, "ground_state": {"method": "r²SCAN", "program": "dft", "energy_above_hull_meV_per_atom": 0, "magnetic_order": "antiferromagnetic"}, "notes_on_the_results": {"notes": ["Electrons: 160 mₑ in the ab plane and 260 along c, with a harmonic mean of 180. Their density-of-states mass, with all bands and valleys, is 23.7 mₑ. At the edge's own wavevector, the next band of its spin lies 0.06 eV higher. Among the states within 0.1 eV of the edge, that vertical distance falls to about 0.01 eV.", "Holes: 170 mₑ in the ab plane and 250 along c, with a harmonic mean of 190. Their density-of-states mass, with all bands and valleys, is 19.8 mₑ. At the edge's own wavevector, the next band of its spin lies 0.49 eV lower. Among the states within 0.1 eV of the edge, that vertical distance falls to about 0.45 eV.", "The gap of these bands, 1.03 eV, is well under HSE06's, 2.75, so their edges may be other states than the real ones, or have other shapes.", "The magnetic cell is twice as large as the crystal's primitive cell. That folds the bands, so the next band can be the same one, brought from another wavevector.", "A check of the slopes at some points suggests that the interpolation makes the electrons about 8% too heavy.", "The remaining notes are on the crystal's structure and ground state.", "The ground state's moments on plutonium are the spins alone, without the orbital moments that spin–orbit coupling brings. The real moments on plutonium, and their order, may be quite different, or they may vanish.", "In its magnetic order, a distortion strains the crystal by up to 0.4% and shifts atoms by up to 0.02 Å, which is averaged out in the structure that is given."], "on_the_method": {"known_error": "We have no test on magnets or on bands as narrow as its electrons' and holes', whose masses depend strongly on the functional, and whose real carriers often hop as small polarons."}}, "run_times": {"this_property": ["r²SCAN single point with band energies, 7 runs (38 atoms, 80 k-points, spin-polarised): from 2.2 min (bands at 1 k-point) to 9.0 min (bands at 160 k-points) on 16 vCPUs, summing to 39 min.", "BoltzTraP2, band interpolation and Boltzmann transport (38 atoms, 8 bands, 71 irreducible k-points): 5 s on 4 vCPUs (AMD EPYC).", "Together these used 11 vCPU-hours."]}}